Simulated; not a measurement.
{"formula": "Na3PaTi2S6", "space_group": "C2/m", "property": "refractive index and optical absorption", "method": {"name": "r²SCAN by independent particles, moved to HSE06's gap, without excitons, local fields, phonons or spin–orbit coupling", "program": "dft", "known_error": "We have no test on magnets, and in our tests on 54 other crystals with direct gaps over 1.2 eV, it missed the refractive index measured below the gap by 3% on average."}, "notes": ["Spin–orbit coupling, which is left out, splits a partly filled f shell, and may change the gap and this spectrum markedly.", "HSE06 can hold up moments and open a false gap in a compound that is really a metal, as many with one d electron or a mixed valence are.", "The onsets share the error of HSE06's gap. We have no test on such magnets, and in our tests on four magnetic dioxides of actinides HSE06 missed the measured gap by 0.3 eV on average.", "The remaining notes are on the crystal's structure and ground state.", "Few compounds of Pa have been made, so a missing competing phase is likelier than usual.", "A partly filled 5f shell has several states in r²SCAN, and a calculation can end in one that is up to 0.1 eV per atom above the lowest, with another gap and another ranking of the magnetic orders.", "r²SCAN puts the filled 5f levels of protactinium too high and the empty ones too low, so the real gap may be much wider than r²SCAN's.", "r²SCAN can choose the wrong magnetic order, or give one to a crystal that really has none."], "caution": "Some of these results are doubtful; see the notes after them.", "values": {"refractive_index_at_long_wavelengths": 3.01, "electronic_permittivity": 9.08, "refractive_index_at_589_nm": 2.6, "refractive_index_at_589_nm_by_polarisation": {"at 31° from b": 2.12, "at 9° from c": 2.35, "at 31° from a": 3.47}, "birefringence_at_long_wavelengths": 0.962, "birefringence_at_589_nm": 1.349, "abbe_number": null, "onset_of_direct_absorption_at_1_per_μm_eV": 1.32, "onset_above_band_gap_eV": 0.06, "onset_of_direct_absorption_at_10_per_μm_eV": 1.4, "direct_absorption_at_589_nm_per_μm": 36, "efficiency_of_an_ideal_solar_cell_0.5_μm_thick_by_direct_absorption_percent": 31.2}, "structure": {"cell": {"a": 6.474, "b": 11.195, "c": 6.998, "beta": 107.85}, "sites": [["Na", "2a", 0, 0, 0], ["Na", "4g", 0, 0.3356, 0], ["Pa", "2d", 0, 0.5, 0.5], ["Ti", "4h", 0, 0.17, 0.5], ["S", "4i", 0.2262, 0, 0.7191], ["S", "8j", 0.2517, 0.1736, 0.2796]], "relaxed_in": "r²SCAN", "starting_structure": "a calculated one from the Alexandria database"}, "ground_state": {"method": "r²SCAN", "program": "dft", "energy_above_hull_meV_per_atom": 19, "magnetic_order": "antiferromagnetic"}, "notes_on_the_results": {"notes": ["Every transition is moved up by 0.91 eV, which makes the least direct gap 1.32 eV, as in HSE06. The band gap in HSE06 is 1.25 eV, and without phonons nothing is absorbed between the two.", "The transition across r²SCAN's least direct gap is weak: its Kane energy 2|p|²/m is 0.03 eV, as a mean over polarisations. No transition at that point up to 3.0 eV higher has a mean Kane energy of 1 eV. But absorption is strong just above that gap, so the transition across the least direct gap doesn't describe the edge.", "Some polarisation reaches 1 per μm at 1.32 eV, and at 1.40 eV all of them do, a spread of 0.08 eV. The first polarisation lies at 15° from a and the last nearly perpendicular to the ab plane, 85° apart.", "Up to 8 eV, the mean ε₂, smoothed by 0.1 eV, has peaks of 11 at 1.6 eV and 7.5 at 6.6 eV.", "Light of 589 nm lies above the direct gap, so the index there is the real part of a complex one, which we haven't tested and which can change fast with the wavelength. The mean index doesn't rise from 656 nm to 486, where it is 3.10 and 1.44, so it has no Abbe number.", "Sunlight (AM1.5G) offers 37.4 mA/cm² above the band gap of 1.25 eV, of which a film 500 nm thick on a mirror, with no reflection at its front, absorbs 35.4 by direct transitions. With only the radiative loss of a perfect absorber with that gap, a film's efficiency would be 31.2%. That is as uncertain as the absorption near the edge.", "The shift exceeds the gap that it corrects, so the strength of the absorption near the edge is uncertain. Where that absorption is strong, the index is uncertain too, even at long wavelengths. In a magnet one shift for all transitions is crude, and those within an ion's own shell, which colour many such crystals, are missing. Its magnetic order, with its orbitals, has less symmetry than the given structure, and so adds to any difference between polarisations. Domains, or warmth, would average that part out. With Pa, spin–orbit coupling could lower the edge by anything from almost nothing to about 1.2 eV, and no value from this spectrum is corrected for that. If p, d or f levels of Pa form a band edge, spin–orbit coupling mixes them, which can brighten a weak or forbidden transition, though not one that parity forbids, and can shrink the spread between polarisations. r²SCAN misplaces the f levels of Pa, so the transitions from or to them are unreliable.", "The remaining notes are on the crystal's structure and ground state.", "The ground state's moments on protactinium are the spins alone, without the orbital moments that spin–orbit coupling brings. The real moments on protactinium, and their order, may be quite different, or they may vanish.", "In its magnetic order, a distortion strains the crystal by up to 0.3% and shifts atoms by up to 0.06 Å, which is averaged out in the structure that is given."]}, "run_times": {"this_property": ["HSE06 single point with band energies, 2 runs (24 atoms, 18 k-points, bands at 10 k-points, spin-polarised): 19 to 32 min each on 16 vCPUs (Intel Xeon).", "PBEsol+U single point, 2 runs (24 atoms, 8 k-points, spin-polarised): 33 s to 1.8 min each on 4 vCPUs (Intel Xeon).", "PBEsol+U single point (24 atoms, 8 k-points, spin-polarised): 90 s on 16 vCPUs (Intel Xeon).", "PBEsol+U search for the lowest filling of the orbitals (24 atoms, 8 k-points, spin-polarised, light settings): 2.6 min on 4 vCPUs (Intel Xeon).", "r²SCAN single point with independent-particle optics, 2 runs (24 atoms, 256 k-points, spin-polarised): 8.0 min (1 k-point for the optics, 73 empty bands) and 3.2 h (137 empty bands, k·p interpolation between the k-points) on 16 vCPUs (Intel Xeon).", "Together these used 67 vCPU-hours."]}}